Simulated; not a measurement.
{"formula": "AgIn2SbTe2", "space_group": "Cmc2_1", "property": "point defect", "of": {"defect": "Mg on In's site"}, "method": {"name": "HSE06 supercell at one k-point, with the atoms held where r²SCAN+rVV10 left them after a search in PBEsol, and corrected for its size", "program": "VASP 6.6.1, with our DFT code for the band gap and the permittivities, and pydefect 0.10.1 for the correction"}, "notes": ["Charges from +1 to −1 were calculated, in a supercell of 48 atoms whose images lie 10.9 Å apart. There, at one mean-value k-point, away from Γ, VASP relaxed eight defect structures with PBEsol, and then, with r²SCAN+rVV10, the best at each charge that the defect held. A relaxation stops, often at its first step in the second functional, once it is predicted to gain under 4 meV more in the first or 8 meV in the second, and that gain is counted. One that runs out of steps may have up to 50 meV left. The size correction (after Kumagai and Oba) uses a static permittivity of 13.1 to 16.0 by axis, from our DFT code's perturbation theory with r²SCAN. That functional gives this crystal a direct gap of only 0.37 eV, so the permittivity is a rough one, from a coarse k-mesh that avoids the points of high symmetry.", "Only the nearest neighbours are listed, so longer bonds may be left out.", "A shallow level's depth isn't the hybrid's own, since the model takes its mass and permittivity from the study in r²SCAN.", "The remaining notes are on the crystal's structure and ground state.", "r²SCAN+rVV10 puts Cu's and Ag's filled d levels too high, so such a compound's gap is typically 0.6 to 1.1 eV too narrow, and can close."], "values": {"host_band_gap_eV": 0.47, "stable_charges": [0, -1], "transition_levels": [{"charges": "0/-1", "above_valence_band_eV": 0.07, "below_conduction_band_eV": 0.4, "kind": "shallow acceptor"}]}, "structure": {"cell": {"a": 13.727, "b": 7.895, "c": 7.571}, "sites": [["Ag", "4a", 0, 0.1789, 0], ["In", "8b", 0.154, 0.3202, 0.4859], ["Sb", "4a", 0, 0.1376, 0.3532], ["Te", "8b", 0.168, 0.3369, 0.8666]], "relaxed_in": "r²SCAN+rVV10", "starting_structure": "a calculated one from the Alexandria database"}, "ground_state": {"method": "r²SCAN+rVV10", "program": "our DFT code", "energy_above_hull_meV_per_atom": 85, "magnetic_order": "none"}, "notes_on_the_results": {"notes": ["VASP then ran HSE06 on two of the defect's structures and on the perfect cell, with the atoms held. Those are the states that were stable in r²SCAN or might become so, and the hybrid hasn't tested any other charge. The valence-band top is the perfect cell's highest level, moved by r²SCAN's step from its k-point to the true top, and the gap of 0.5 eV is HSE06's by our DFT code. These values leave out spin–orbit coupling, which narrows the ground state's gap by 0.08 eV.", "As the Fermi level rises through the gap, the defect's charge goes from 0 to −1. (0/−1) is shallow: no deeper state of its hole was found, and a hydrogen-like model with a calculated band mass of 1 free-electron masses binds it by roughly 0.068 eV. No positive state was found to be stable in the gap.", "Counting from the valence-band top, the study from r²SCAN+rVV10's energies, in the same gap, has (0/−1) shallow, about 0.068 eV from the valence-band top by a hydrogen-like model.", "At a charge of −1, it has 1 Sb at 2.73 Å and 3 Te at 2.79 to 2.85 Å, where In had 1 Sb at 2.75 Å and 3 Te at 2.86 to 2.89 Å."], "on_the_method": {"known_error": "Only two deep acceptors' levels were checked, which were 0.06 and 0.13 eV deeper than measured."}}, "run_times": {"this_property": ["Our DFT code, r²SCAN single point, 2 runs (12 atoms): 17 s (3×3×3 k-mesh) and 32 s (96 k-points) on 4 vCPUs (AMD EPYC).", "Our DFT code, r²SCAN single point with band energies (12 atoms, 72 k-points, bands at 76 k-points): 24 s on 16 vCPUs (AMD EPYC).", "Our DFT code, r²SCAN single point with band energies, 5 runs (12 atoms, 72 k-points): from 34 s (bands at 7 k-points) to 37 s (bands at 10 k-points) on 4 vCPUs (AMD EPYC), summing to 2.9 min.", "Our DFT code, HSE06 single point with band energies, 2 runs (12 atoms, 36 k-points): 3.8 min (bands at 4 k-points) and 5.8 min (bands at 3 k-points) on 16 vCPUs (Intel Xeon).", "Our DFT code, HSE06 single point (12 atoms, 36 k-points): 4.2 min on 16 vCPUs (Intel Xeon).", "Our DFT code, r²SCAN single point with band energies (12 atoms, 60 k-points, bands at 4 k-points): 22 s on 4 vCPUs (Intel Xeon).", "Our DFT code, r²SCAN DFPT permittivity and Born charges with their ground state (12 atoms, 3×3×3 k-mesh): 3.1 min on 16 vCPUs (AMD EPYC).", "Our DFT code, r²SCAN DFPT Γ-point phonons with their ground state (12 atoms, 3×3×3 k-mesh): 54 min on 16 vCPUs (Intel Xeon).", "pydefect, finite-size charge corrections, 9 runs: 2 to 4 s each on 4 vCPUs, summing to 25 s.", "Its runs, timed or not, include those on the perfect crystal, and the semilocal search for the defect's structures."]}}